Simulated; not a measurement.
{"formula": "K2IrH2F8", "space_group": "P2_1/c", "property": "band gap", "method": {"name": "HSE06, without phonons or spin–orbit coupling", "program": "The DFT code (and the DFT code for the ground state's spin–orbit coupling)", "known_error": "In our one test on a magnet of a 4d or 5d metal HSE06's gap was about 2 eV wider than the measured one, and in 44 magnetic insulators of 3d metals it missed by 0.7 eV on average."}, "notes": ["Spin–orbit coupling, which is left out, may change this gap.", "An atomic sphere holds only a third to three quarters of a 4d or 5d ion's spin.", "The remaining notes are on the crystal's structure and ground state.", "The magnetic orders were compared without spin–orbit coupling, which is strong on Ir, and can change which is lowest.", "r²SCAN can choose the wrong magnetic order, or give one to a crystal that really has none."], "caution": "The crystal's structure or ground state is in some doubt; see the notes after the results.", "values": {"band_gap_eV": 2.44, "gap_type": "direct", "valence_top_at": "Γ", "conduction_bottom_at": "Γ", "least_direct_gap_eV": 2.44, "band_gap_with_spin_orbit_eV": null, "sizes_of_the_largest_moments_within_atomic_spheres_μB": {"Ir": 0.53}}, "structure": {"cell": {"a": 5.325, "b": 8.054, "c": 8.59, "beta": 92.15}, "sites": [["K", "4e", 0.4241, 0.1852, 0.7081], ["Ir", "2a", 0, 0, 0], ["H", "4e", 0.1402, 0.6649, 0.0547], ["F", "4e", 0.0924, 0.2365, 0.9623], ["F", "4e", 0.1792, 0.005, 0.1989], ["F", "4e", 0.2991, 0.5679, 0.3997], ["F", "4e", 0.3035, 0.6116, 0.0628]], "relaxed_in": "r²SCAN", "starting_structure": "a guess, made by putting other elements into another crystal's structure, and relaxing or resizing it with learned potentials"}, "ground_state": {"method": "r²SCAN", "program": "The DFT code, and the DFT code for spin–orbit coupling, in r²SCAN's locally collinear form", "energy_above_hull_meV_per_atom": 0, "band_gap_eV": 0.82, "band_gap_with_spin_orbit_eV": 0.84, "magnetic_order": "ferromagnetic", "kind_of_order_is_decided_in_this_method": false}, "notes_on_the_results": {"notes": ["Both edges belong to the minority spin.", "HSE06 with spin–orbit coupling isn't set up here for magnets. The change that the coupling makes in r²SCAN would leave a gap of 2.46 eV, but what it does to this partly filled shell there needn't hold in HSE06.", "The remaining notes are on the crystal's structure and ground state.", "The magnetic order is undecided, since the lowest states are too close to rank with confidence.", "Spin–orbit coupling takes the ground state's largest spin moment from 0.51 to 0.24 μB.", "The two runs' gaps are 0.87 eV with the coupling and 0.85 eV without it, and the gap that is given adds that change to the ground state's own. With the coupling, single spins ended up to 81° from their starting order and axis, so its changes include that.", "With spin–orbit coupling, Ir's spin density can point many ways within each atom, and r²SCAN has no unique form for that. The run with it takes the locally collinear form, which follows the spin's direction at each point. The gap and Ir's spin can depend strongly on that choice, and on the code. The projected form, which is the DFT code's default and takes only the spin along one axis, tends to give narrower gaps, and the multicollinear form wider ones. None is known to be the most accurate."]}, "run_times": {"this_property": ["HSE06 single point with band energies (26 atoms, 24 k-points, bands at 4 k-points, spin-polarised): 58 s on 16 vCPUs (Intel Xeon)."]}}